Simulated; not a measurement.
{"material": "amorphous Si₆₈P₁₇Al₁₅ oxide", "nominal_atomic_percent": {"Al": 4.98, "O": 66.78, "P": 5.65, "Si": 22.59}, "how_its_cells_were_made": "The learned potential PET-MAD-S 1.6 cooled 6 melts of about 98 atoms (starting temperature 3900 to 4500 K) at 87 to 99 K/ps, with its pressure corrected to DFT's, to 45% of their starting temperature, and then to 300 K in a few ps. VASP, in r²SCAN+rVV10 without spin, then relaxed each glass's atoms and volume at 0 K. Springs kept the hot anions from pairing. So fast a quench leaves more disorder than a real glass has, and the composition may really crystallise or unmix.", "cell": "Number 5 of 6. One cell's values scatter about the glass's.", "atoms_in_the_cell": {"Al": 4, "O": 65, "P": 6, "Si": 22}, "structure": {"method": "A learned potential's quench, last relaxed in r²SCAN+rVV10 by our DFT code.", "cubic_cell_side_angstrom": 11.102, "positions_angstrom": {"Al": [[8.07, 6.72, 7.66], [2.16, 4.84, 10.96], [3.53, 1.51, 3.13], [6.16, 2.31, 10.28]], "O": [[0.06, 8.95, 7.55], [2.64, 9.92, 8.33], [1.23, 5.79, 0.94], [6.03, 1.96, 0.82], [5.08, 1.67, 9.15], [9.69, 6.87, 6.99], [3.78, 5.57, 7.36], [10.75, 7.11, 9.33], [7.35, 8.16, 8.38], [3.13, 7.5, 9.13], [9.28, 10.59, 7.48], [1.26, 7.73, 2.74], [0.72, 8.71, 10.97], [8.15, 5.48, 8.88], [3.33, 9.62, 10.88], [4.95, 2.37, 3.24], [4.6, 8.93, 5.86], [1.36, 6.71, 7.31], [9.96, 3.1, 3.22], [0.72, 9.89, 4.25], [7.41, 3.3, 9.73], [7.06, 3.87, 6.73], [6.79, 8.72, 10.82], [0.44, 1.44, 4.08], [9.46, 7.7, 0.24], [5.38, 10.84, 4.24], [2.43, 2.42, 2.15], [9.25, 3.36, 8.05], [3.18, 6.83, 4.85], [4.35, 3.0, 6.97], [3.89, 0.0, 1.96], [5.34, 6.81, 1.38], [0.33, 0.03, 8.7], [8.84, 2.49, 5.45], [0.13, 1.77, 1.54], [2.84, 4.26, 5.22], [1.21, 5.35, 3.6], [2.81, 0.6, 4.38], [3.86, 4.82, 0.28], [7.11, 6.45, 6.27], [9.81, 9.42, 9.61], [5.91, 9.33, 2.1], [9.71, 4.17, 10.42], [1.47, 10.17, 1.86], [6.88, 10.25, 6.33], [10.12, 8.97, 2.42], [10.16, 6.34, 2.39], [2.01, 5.14, 9.28], [4.65, 0.39, 6.79], [7.81, 7.52, 2.3], [5.29, 4.85, 5.28], [7.57, 1.43, 7.49], [7.9, 4.69, 4.39], [5.1, 9.17, 8.94], [9.48, 0.57, 2.88], [2.66, 1.42, 8.18], [3.68, 8.98, 3.44], [2.11, 0.86, 0.21], [1.22, 0.14, 6.36], [7.14, 10.51, 9.02], [5.69, 7.45, 3.89], [7.48, 2.52, 3.02], [5.98, 4.36, 1.84], [3.71, 5.28, 2.84], [1.46, 3.2, 11.06]], "P": [[8.69, 4.13, 9.38], [10.42, 10.04, 8.32], [10.58, 8.18, 10.43], [10.47, 1.64, 2.96], [6.62, 9.03, 9.41], [1.54, 2.11, 0.96]], "Si": [[4.24, 1.63, 7.78], [2.74, 5.43, 4.1], [8.22, 2.79, 6.92], [6.86, 5.05, 5.62], [4.78, 10.06, 2.94], [2.6, 6.2, 8.28], [0.69, 6.25, 2.35], [1.31, 0.21, 4.75], [4.69, 5.31, 1.55], [11.02, 7.27, 7.7], [4.29, 7.95, 4.57], [4.08, 4.41, 6.27], [2.66, 10.56, 0.88], [7.65, 10.95, 7.55], [1.8, 0.11, 7.86], [8.5, 3.23, 4.02], [0.59, 9.17, 2.8], [9.34, 7.64, 1.91], [6.22, 7.75, 2.35], [6.11, 2.79, 2.22], [3.53, 9.03, 9.35], [5.33, 10.39, 5.82]]}}, "density": {"method": "The volume that VASP's r²SCAN+rVV10 gave after the learned potential's quench.", "known_error": "It was 4% from the measured density (root mean square) in 45 oxide glasses and dense films.", "g_per_cm3": 2.37}, "thermal_conductivity": {"method": "Calculated by the harmonic theory of Allen and Feldman, in r²SCAN+rVV10 without spin, by our plane-wave PAW DFT code. That relaxed the cell's atoms again at its volume, to 0.003 eV/Å, and found its force constants by perturbation theory, at 500 eV and Γ. They were interpolated to 4×4×4 wavevectors, with the long-ranged forces of the Born charges. A mode's diffusivity sums its couplings to the others by the heat flux, and we gave that sum's delta function a Gaussian's standard deviation of 1.6 meV, which is four spacings of the lower half of the modes. The modes have Bose–Einstein statistics, and the structure is frozen at every temperature. Anharmonicity, the long free paths of sound waves, any electrons' heat and a film's interfaces are left out.", "known_error": "It usually reads low, and it failed its check on films. For about 55 bulk oxide glasses at room temperature, it gave a median 0.8 of the measured value, and 0.65 to 1.1 for eight in ten. About a quarter of those were measured as diffusivities, which we multiplied by our own heat capacities. For 19 oxide and nitride films the median was 0.8 too, but that range was 0.5 to 1.6, and it predicted the changes between one laboratory's films no better than assuming none. In–Zn and In–Ga–Zn oxides read 0.45 to 0.75, and no oxide of Hf or Zr could be checked. Other temperatures are nearly unchecked, and the cold values can be much lower still, as Si₃N₄'s was at 100 K.", "at_300_k_w_per_m_k": 0.807, "along_x_y_and_z_at_300_k_w_per_m_k": [0.876, 0.791, 0.754], "by_temperature_w_per_m_k": {"100 K": 0.399, "150 K": 0.554, "200 K": 0.664, "250 K": 0.745, "300 K": 0.807, "400 K": 0.895, "500 K": 0.951, "600 K": 0.988}}, "dielectric_response": {"method": "Perturbation theory in r²SCAN+rVV10 by our DFT code, on a shifted 2×2×2 mesh, with the ions' part from the harmonic modes at Γ. One soft mode can dominate that part in a cell.", "known_error": "These weren't themselves checked against measurements. In 356 oxide cells both constants were a median 2% above those of a method in VASP, whose static constant erred by about 25% against measured oxides. That one was 1.6 to 1.8 times too high for five of nine films with much La or Zr, and only 0.4 to 0.6 of the four highest measured constants, those of Nb₂O₅, SrTa₂O₆, LaLuO₃ and a bismuth borate.", "electronic_dielectric_constant": 2.24, "static_dielectric_constant": 4.23, "mean_born_charges_e": {"Al": 2.7, "O": -1.57, "P": 3.37, "Si": 3.23}}, "run_times": ["r²SCAN+rVV10 relaxation, perturbation theory with a field and Allen–Feldman sums in our DFT code (97 atoms): 330 s on 16 vCPUs (AMD EPYC)."]}